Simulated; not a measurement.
{"formula": "Li2Pd3B", "space_group": "P4_332", "property": "relaxed structure and formation energy", "method": {"name": "r²SCAN", "program": "dft", "known_error": "On alloys and other crystals with few anions or none in our tests, it missed measured formation enthalpies by 0.05 eV per atom and volumes by 1.5% on average. Its competing phases and elements may have used any of our builds. Put on one zero, their energies agreed within 0.13 meV per atom in nine of ten, but about one magnetic run in fifty ended in another state."}, "notes": ["A learned potential took the relaxation's first steps, and DFT finished it. No distortion of lower symmetry was looked for, except any that an order of spins or orbitals brings, so the crystal may be unstable against one.", "The hull is built from a list of measured and predicted phases of these elements, in the same method. Most of those were relaxed by a learned potential and then loosely by DFT, which in a few left the potential's cell as it was.", "In our tests the cohesive energies of 22 transition metals missed by 0.4 eV per atom on average, and a compound carries its elements' errors in proportion.", "The states at the Fermi level are averaged over about 0.1 eV.", "Our list of phases has no other structure of this formula, so none was compared."], "structure": {"cell": {"a": 6.772}, "sites": [["Li", "8c", 0.4454, 0.4454, 0.4454], ["Pd", "12d", 0.125, 0.6938, 0.5562], ["B", "4a", 0.125, 0.125, 0.125]], "relaxed_in": "r²SCAN", "before_relaxation": {"source": "a measured one from the Crystallography Open Database", "space_group": "P4_332", "cell": {"a": 6.753}, "sites": [["Li", "8c", 0.4428, 0.4428, 0.4428], ["Pd", "12d", 0.125, 0.6958, 0.5542], ["B", "4a", 0.125, 0.125, 0.125]]}}, "values": {"formation_energy_eV_per_atom": -0.448, "energy_above_hull_meV_per_atom": 0, "cohesive_energy_eV_per_atom": 4.06, "band_gap_eV": 0.0, "states_at_fermi_level_per_eV_per_atom": 0.36, "unenhanced_sommerfeld_coefficient_mJ_per_K2_per_mol_of_atoms": 0.84, "density_g_per_cm3": 7.36, "volume_Å3_per_atom": 12.94, "magnetic_order": "none", "dimensions_of_bonding": 3, "is_polar": false, "nearest_neighbours_Å": {"Pd–B": 2.14, "Li–Li": 2.58}, "neighbours": {"Li": "3 Li at 2.58 Å and 9 Pd (3 at 2.73, 3 at 2.84 and 3 at 2.85 Å)", "Pd": "2 B at 2.14 Å (151° apart), 6 Li (2 at 2.73, 2 at 2.84 and 2 at 2.85 Å) and 6 Pd (4 at 2.78 and 2 at 3.00 Å)", "B": "6 Pd at 2.14 Å"}, "lowest_mixture_of_other_formulas": [{"formula": "LiPd3B", "space_group": "P-62m", "share_of_atoms": 0.476, "formation_energy_eV_per_atom": -0.386, "structure_is_by_analogy": true}, {"formula": "LiPd", "space_group": "P-6m2", "share_of_atoms": 0.429, "formation_energy_eV_per_atom": -0.413, "structure_is_from": "the Materials Project"}, {"formula": "LiB3", "space_group": "P4/mbm", "share_of_atoms": 0.095, "formation_energy_eV_per_atom": -0.275, "structure_is_from": "the Materials Project"}], "energy_above_that_mixture_meV_per_atom": -61}, "measured": ["Measured at an unlisted temperature: a = 6.753 Å (Eibenstein and Jung, Journal of Solid State Chemistry, 1997; COD 1511224). The relaxed volume is 0.8% larger. In the measured cell, the relaxed fractional coordinates put every atom within 0.03 Å of its measured place.", "The measured Debye temperature is 228 K, from the heat capacity (Takeya et al., Materials Science Forum, 2007).", "The measured superconducting critical temperature is about 7.1 K, by ac susceptibility, on a powder (Nishiyama et al., arXiv:cond-mat/0506191, 2005).", "The measured Sommerfeld coefficient is 9.5 mJ/K² per mole of formula units, from the heat capacity (Takeya et al., Materials Science Forum, 2007).", "Measured: Sommerfeld coefficient 1.58 mJ/(K² mol of atoms) (from the heat capacity).", "Measured: Sommerfeld coefficient 1.58 mJ/(K²·mol of atoms) (normal state in magnetic field, specific heat).", "Measured: Sommerfeld coefficient 1.38 mJ/(K²·mol of atoms) (normal state in field above Hc2).", "Measured: band gap 0 eV (a metal, no gap).", "Measured: volume 12.83 Å³/atom (diffraction)."], "notes_on_the_results": {"notes": ["The formation energy is relative to bcc Li, fcc Pd (ferromagnetic in r²SCAN, unlike the real metal; the moments lower that metal by about 10 meV per Pd atom) and α-rhombohedral B.", "The relaxed crystal is itself among the listed phases, one from the Materials Project, and the Materials Project or the COD lists a sample in its space group.", "No lower state came from starting with parallel or opposed spins."]}, "run_times": {"relaxation_and_ground_state": ["r²SCAN single point, 6 runs (24 atoms): from 11 s (128 k-points, light settings) to 22 s (108 k-points, spin-polarised, light settings) on 4 vCPUs (AMD EPYC), summing to 94 s.", "r²SCAN single point, 5 runs: from 9 s (24 atoms, 500 k-points) to 45 s (48 atoms, 54 k-points, spin-polarised, light settings) on 16 vCPUs (AMD EPYC), summing to 2.1 min.", "r²SCAN relaxation (24 atoms, 128 k-points, 4 steps): 7 s on 16 vCPUs (AMD EPYC).", "r²SCAN single point with band energies (24 atoms, 128 k-points, bands at 48 k-points): 10 s on 16 vCPUs (AMD EPYC).", "Together these used 44 vCPU-minutes."]}}